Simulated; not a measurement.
{"formula": "K3Na2RhF9", "space_group": "C2/m", "property": "orbital make-up of the electronic states", "method": {"name": "r²SCAN, with Löwdin's projections of the states", "program": "our DFT code", "known_error": "In our tests on 61 crystals, our DFT code and VASP agreed within 0.05 eV on a centre and 1 point on a share nine times in ten, but another choice of orbitals often changes a share by 10 to 60% of itself, and typically moves a centre by 0.1 eV, or by 0.3 for an early metal's d and 0.7 for a metal's p."}, "notes": ["Our DFT code projects the states on free atoms' orbitals, made orthogonal by Löwdin's method, and our own script averages over energy, so counts and shares are approximate.", "A shell's centre is the mean energy of the middle 80% of its filled states, over all its element's atoms, and its marks are the means around their 10% and 90% points. Its count includes its share of the bonds, so a formally empty shell has one too.", "What a shell has below the lowest energy that is counted, as in the 2s bands of N, O and F, is left out, so its count can be short.", "Energies are from the valence-band top, and states are counted down to −12 eV, or −17 for K 3p. A shell may have gaps between its marks, so its centre is a mean and needn't be a level. Weight in a distant band can pull a mark far out, and the centre too.", "The shares of the highest filled and the lowest empty state are means over any states that are degenerate with them. Those within 0.3 eV can differ, since a flatter band nearby can outweigh that state.", "The rest of the states lies in shells that aren't named, such as most elements' outer s, or in no orbital, as between the atoms. Most metals' empty p shells aren't projected on, so their neighbours' counts and shares take in part of that weight.", "The remaining notes are on the crystal's structure and ground state.", "r²SCAN can choose the wrong magnetic order, or give one to a crystal that really has none."], "caution": "The crystal's structure or ground state is in some doubt; see the notes after the results.", "structure": {"cell": {"a": 10.313, "b": 6.016, "c": 7.394, "beta": 90.57}, "sites": [["K", "2a", 0, 0, 0], ["K", "4i", 0.3296, 0, 0.7392], ["Na", "4i", 0.3337, 0, 0.1736], ["Rh", "2c", 0, 0, 0.5], ["F", "2b", 0, 0.5, 0], ["F", "4e", 0.25, 0.25, 0], ["F", "4i", 0.1726, 0, 0.3921], ["F", "8j", 0.0547, 0.2232, 0.6657]], "relaxed_in": "r²SCAN", "starting_structure": "a calculated one from the Alexandria database"}, "values": {"filled_shells": {"K 3p": {"electrons_per_atom": 6.0, "centre_eV": -10.79, "lower_mark_eV": -11.0, "upper_mark_eV": -10.7}, "Rh 4d": {"electrons_per_atom": 6.6, "centre_eV": -3.56, "lower_mark_eV": -6.6, "upper_mark_eV": -0.4}, "F 2p": {"electrons_per_atom": 5.7, "centre_eV": -2.69, "lower_mark_eV": -5.5, "upper_mark_eV": -0.4}}, "shares_within_0.3_eV_of_the_valence_band_top_percent": {"F 2p": 94, "Rh 4d": 5, "the rest": 1}, "shares_within_0.3_eV_of_the_conduction_band_bottom_percent": {"Rh 4d": 68, "F 2p": 31, "the rest": 2}, "shares_of_the_highest_filled_state_percent": {"F 2p": 98, "Rh 4d": 1, "the rest": 1}, "shares_of_the_lowest_empty_state_percent": {"Rh 4d": 68, "F 2p": 30, "the rest": 2}}, "ground_state": {"method": "r²SCAN", "program": "our DFT code", "energy_above_hull_meV_per_atom": 39, "magnetic_order": "antiferromagnetic", "kind_of_order_is_decided_in_this_method": false}, "notes_on_the_results": {"notes": ["The highest energy at which K 3p holds most of the states is −10.56 eV, and the next band begins 3.65 eV above that.", "The remaining notes are on the crystal's structure and ground state.", "The crystal's relaxation began in space group P-3m1 with 15 atoms in the primitive cell, and didn't keep that symmetry.", "The magnetic order is undecided, since the lowest states are too close to rank with confidence.", "Without a U, the gap in r²SCAN of a compound with moments on an open d shell can be several times too narrow.", "The ground state leaves out spin–orbit coupling, which is strong on Rh, and can change or remove the moments, and with them the order and any gap."]}, "run_times": {"this_property": ["Our DFT code, r²SCAN single point with density of states (30 atoms, 60 k-points, 480-point k-mesh for the density of states, spin-polarised): 11 min on 16 vCPUs (Intel Xeon)."]}}